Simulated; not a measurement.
{"formula": "Rb2BaHgF8", "space_group": "P2/m", "property": "refractive index and optical absorption", "method": {"name": "r²SCAN by independent particles, moved to HSE06's gap, without excitons, local fields, phonons or spin–orbit coupling", "program": "dft", "known_error": "We have no test on magnets, and in our tests on 54 other crystals with direct gaps over 1.2 eV, it missed the refractive index measured below the gap by 3% on average."}, "notes": ["The onsets share the error of HSE06's gap. We have no test on such magnets, and in our tests on 44 magnetic insulators of 3d metals HSE06 missed the measured gap by 0.7 eV on average.", "Coordinates of k are in the reciprocal axes of the conventional cell.", "The remaining notes are on the crystal's structure and ground state.", "r²SCAN can choose the wrong magnetic order, or give one to a crystal that really has none."], "caution": "Some of these results are doubtful; see the notes after them.", "values": {"refractive_index_at_long_wavelengths": 1.79, "electronic_permittivity": 3.19, "refractive_index_at_589_nm": 1.39, "refractive_index_at_589_nm_by_polarisation": {"along b": 1.45, "at 39° from a": 0.98, "at 46° from c": 1.91}, "birefringence_at_long_wavelengths": 0.235, "birefringence_at_589_nm": 0.931, "abbe_number": null, "onset_of_direct_absorption_at_1_per_μm_eV": 1.74, "onset_above_band_gap_eV": 0.0, "onset_of_direct_absorption_at_10_per_μm_eV": 1.92, "direct_absorption_at_589_nm_per_μm": 13, "efficiency_of_an_ideal_solar_cell_0.5_μm_thick_by_direct_absorption_percent": 27.0}, "structure": {"cell": {"a": 4.333, "b": 8.227, "c": 6.439, "beta": 96.29}, "sites": [["Rb", "2i", 0, 0.2588, 0], ["Ba", "1g", 0.5, 0, 0.5], ["Hg", "1h", 0.5, 0.5, 0.5], ["F", "2m", 0.0303, 0, 0.7342], ["F", "2n", 0.0845, 0.5, 0.3083], ["F", "4o", 0.4339, 0.2999, 0.6988]], "relaxed_in": "r²SCAN", "starting_structure": "a calculated one from the Alexandria database"}, "ground_state": {"method": "r²SCAN", "program": "dft", "energy_above_hull_meV_per_atom": 81, "magnetic_order": "ferromagnetic", "kind_of_order_is_decided_in_this_method": false}, "notes_on_the_results": {"notes": ["Every transition is moved up by 1.09 eV, which makes the least direct gap 1.74 eV, as in HSE06. That is also its band gap.", "The transition across r²SCAN's least direct gap, at the zone-boundary point k = (0, 0, 0.5), is weak: its Kane energy 2|p|²/m is 0.02 eV, as a mean over polarisations. The first transition at that point whose mean Kane energy is 1 eV or more lies 2.63 eV higher.", "Some polarisation reaches 1 per μm at 1.74 eV, and at 2.22 eV all of them do, a spread of 0.47 eV. The first polarisation lies along b and the last at 39° from c, 90° apart.", "Up to 9 eV, the mean ε₂, smoothed by 0.1 eV, has peaks of 2.5 at 2.0 eV, 3.7 at 3.3 eV and 4.2 at 4.5 eV.", "Light of 589 nm lies above the direct gap, so the index there is the real part of a complex one, which we haven't tested and which can change fast with the wavelength. The mean index doesn't rise from 656 nm to 486, where it is 2.45 and 1.66, so it has no Abbe number.", "Sunlight (AM1.5G) offers 21.3 mA/cm² above the band gap of 1.74 eV, of which a film 500 nm thick on a mirror, with no reflection at its front, absorbs 20.4. With only the radiative loss of a perfect absorber with that gap, a film's efficiency would be 27.0%. That is as uncertain as the absorption near the edge.", "The shift exceeds the gap that it corrects, so the strength of the absorption near the edge is uncertain. Where that absorption is strong, the index is uncertain too, even at long wavelengths. In a magnet one shift for all transitions is crude, and those within an ion's own shell, which colour many such crystals, are missing. If p, d or f levels of Hg form a band edge, spin–orbit coupling mixes them, which can brighten a weak or forbidden transition, though not one that parity forbids, and can shrink the spread between polarisations.", "The remaining notes are on the crystal's structure and ground state.", "The magnetic order is undecided, since the lowest states are too close to rank with confidence.", "At its size, the gap in r²SCAN is typically 20 to 40% too narrow, by our tests, and can be under half the real one."]}, "run_times": {"this_property": ["HSE06 single point with band energies (12 atoms, 45 k-points, bands at 10 k-points, spin-polarised): 34 s on 16 vCPUs (Intel Xeon).", "r²SCAN single point with independent-particle optics (12 atoms, 180 k-points, 103 bands, k·p interpolation between the k-points, spin-polarised): 76 s on 16 vCPUs (Intel Xeon).", "r²SCAN single point with independent-particle optics (12 atoms, 180 k-points, 1 k-point for the optics, 23 empty bands, spin-polarised): 52 s on 16 vCPUs (Intel Xeon).", "Together these used 43 vCPU-minutes."]}}